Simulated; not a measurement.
{"series": "X• + H₂ → X–H + H (X is the site's own atom), at the dangling bond that H125 leaves in a stack of SiO₂ on Si(110), and in stacks of the same bonding, by the channel's share of Ge", "what_changes": "the channel's share of Ge", "about": "These values are gathered from the members' own records, and the series may have further members that aren't given here. A pair of members is compared in the methods that have both. The methods disagree on it if two put it in opposite orders, each by more than any stated margin, and it's otherwise too close to tell if one is within that margin. Signs are counted likewise. A percentage is null where the mean size is within the margin. Agreement between methods doesn't show that they're right.", "quantities": [{"quantity": "the barrier from the start, in eV", "methods_and_checks": ["Plane-wave PAW DFT, with waves that fade out about a cutoff of 510 eV and end at 561, the one k-point (¼, ¼, ¼) and 0.01 eV of Gaussian smearing. A learned potential proposed each route, and r²SCAN and HSE06 each relaxed its ends and its elastic band, unless a member's note says otherwise. The other hybrids are single points on HSE06's path, and the other functionals on r²SCAN's. Each member has its own lowest route, so the partner atoms can differ, as well as what the series changes. A route has a start and an end. Each is this route's own local minimum, with the reactants or the products side by side, and their lowest form can lie well under it. A site alone was relaxed once from the clean stack's structure, with no search for lower forms. Against 10 measured activation energies of H₂'s reaction with dangling bonds and of the H's loss, with zero-point terms, HSE06 was 0.35 eV off on average (16% of their size). That missed our marks, but beat predicting no change between like cases. The others' mean misses were: HISS 0.36 eV (17%), r²SCAN 0.39 eV (18%). At the Si and Ge of a channel, its barriers counted from H₂ in the gas were on average 0.33 eV too low (21%), and its energies to free an H atom 0.48 eV too high (18%). Some of the measured barriers count from H₂ dissolved in the oxide, which could move that first error by 0.1 eV (6%) either way. Those are all in Si, SiGe, SiC or SiO₂, and no other material's, passivant's or step's energy was checked."], "members": [{"member": "0%: a dangling bond on Si, backed by three Si (a centre of the Pb family), with Si", "note": "In HSE06 and r²SCAN the H that is given off ends bonded to Si7, and not as a free atom.", "HSE06": 1.01, "HISS": 1.19, "LC-ωPBE": 1.27, "r²SCAN": 0.98, "r²SCAN+rVV10": 1.0, "RPBE": 0.9}, {"member": "25%: a dangling bond on Si, backed by two Si and one Ge, with Si₀.₇₅Ge₀.₂₅", "note": "In HSE06 and r²SCAN the H that is given off ends bonded to Si7, and not as a free atom.", "HSE06": 0.99, "HISS": 1.17, "LC-ωPBE": 1.26, "r²SCAN": 0.96, "r²SCAN+rVV10": 0.97, "RPBE": 0.87}], "agreement": {"margin": 0.05, "all methods": {"on_each_member's_sign": {"agree": 2, "disagree": 0}, "on_each_pair's_order": {"agree": 0, "disagree": 0, "too_close_to_tell": 1}}, "HISS against HSE06": {"on_each_member's_sign": {"agree": 2, "disagree": 0}, "on_each_pair's_order": {"agree": 0, "disagree": 0, "too_close_to_tell": 1}, "mean_difference": 0.18, "mean_absolute_difference_as_percent_of_the_mean_size": 18.0, "mean_absolute_difference_in_changes_between_members_as_percent_of_their_mean_size": null}, "LC-ωPBE against HSE06": {"on_each_member's_sign": {"agree": 2, "disagree": 0}, "on_each_pair's_order": {"agree": 0, "disagree": 0, "too_close_to_tell": 1}, "mean_difference": 0.265, "mean_absolute_difference_as_percent_of_the_mean_size": 26.5, "mean_absolute_difference_in_changes_between_members_as_percent_of_their_mean_size": null}, "r²SCAN against HSE06": {"on_each_member's_sign": {"agree": 2, "disagree": 0}, "on_each_pair's_order": {"agree": 0, "disagree": 0, "too_close_to_tell": 1}, "mean_difference": -0.03, "mean_absolute_difference_as_percent_of_the_mean_size": 3.0, "mean_absolute_difference_in_changes_between_members_as_percent_of_their_mean_size": null}, "r²SCAN+rVV10 against HSE06": {"on_each_member's_sign": {"agree": 2, "disagree": 0}, "on_each_pair's_order": {"agree": 0, "disagree": 0, "too_close_to_tell": 1}, "mean_difference": -0.015, "mean_absolute_difference_as_percent_of_the_mean_size": 1.5, "mean_absolute_difference_in_changes_between_members_as_percent_of_their_mean_size": null}, "RPBE against HSE06": {"on_each_member's_sign": {"agree": 2, "disagree": 0}, "on_each_pair's_order": {"agree": 0, "disagree": 0, "too_close_to_tell": 1}, "mean_difference": -0.115, "mean_absolute_difference_as_percent_of_the_mean_size": 11.5, "mean_absolute_difference_in_changes_between_members_as_percent_of_their_mean_size": null}}}, {"quantity": "the reverse barrier, in eV", "methods_and_checks": ["Plane-wave PAW DFT, with waves that fade out about a cutoff of 510 eV and end at 561, the one k-point (¼, ¼, ¼) and 0.01 eV of Gaussian smearing. A learned potential proposed each route, and r²SCAN and HSE06 each relaxed its ends and its elastic band, unless a member's note says otherwise. The other hybrids are single points on HSE06's path, and the other functionals on r²SCAN's. Each member has its own lowest route, so the partner atoms can differ, as well as what the series changes. A route has a start and an end. Each is this route's own local minimum, with the reactants or the products side by side, and their lowest form can lie well under it. A site alone was relaxed once from the clean stack's structure, with no search for lower forms. Against 10 measured activation energies of H₂'s reaction with dangling bonds and of the H's loss, with zero-point terms, HSE06 was 0.35 eV off on average (16% of their size). That missed our marks, but beat predicting no change between like cases. The others' mean misses were: HISS 0.36 eV (17%), r²SCAN 0.39 eV (18%). At the Si and Ge of a channel, its barriers counted from H₂ in the gas were on average 0.33 eV too low (21%), and its energies to free an H atom 0.48 eV too high (18%). Some of the measured barriers count from H₂ dissolved in the oxide, which could move that first error by 0.1 eV (6%) either way. Those are all in Si, SiGe, SiC or SiO₂, and no other material's, passivant's or step's energy was checked."], "members": [{"member": "0%: a dangling bond on Si, backed by three Si (a centre of the Pb family), with Si", "note": "In HSE06 and r²SCAN the H that is given off ends bonded to Si7, and not as a free atom.", "HSE06": 0.35, "HISS": 0.44, "LC-ωPBE": 0.51, "r²SCAN": 0.31, "r²SCAN+rVV10": 0.3, "RPBE": 0.26}, {"member": "25%: a dangling bond on Si, backed by two Si and one Ge, with Si₀.₇₅Ge₀.₂₅", "note": "In HSE06 and r²SCAN the H that is given off ends bonded to Si7, and not as a free atom.", "HSE06": 0.35, "HISS": 0.46, "LC-ωPBE": 0.55, "r²SCAN": 0.31, "r²SCAN+rVV10": 0.31, "RPBE": 0.26}], "agreement": {"margin": 0.05, "all methods": {"on_each_member's_sign": {"agree": 2, "disagree": 0}, "on_each_pair's_order": {"agree": 0, "disagree": 0, "too_close_to_tell": 1}}, "HISS against HSE06": {"on_each_member's_sign": {"agree": 2, "disagree": 0}, "on_each_pair's_order": {"agree": 0, "disagree": 0, "too_close_to_tell": 1}, "mean_difference": 0.1, "mean_absolute_difference_as_percent_of_the_mean_size": 28.6, "mean_absolute_difference_in_changes_between_members_as_percent_of_their_mean_size": null}, "LC-ωPBE against HSE06": {"on_each_member's_sign": {"agree": 2, "disagree": 0}, "on_each_pair's_order": {"agree": 0, "disagree": 0, "too_close_to_tell": 1}, "mean_difference": 0.18, "mean_absolute_difference_as_percent_of_the_mean_size": 51.4, "mean_absolute_difference_in_changes_between_members_as_percent_of_their_mean_size": null}, "r²SCAN against HSE06": {"on_each_member's_sign": {"agree": 2, "disagree": 0}, "on_each_pair's_order": {"agree": 0, "disagree": 0, "too_close_to_tell": 1}, "mean_difference": -0.04, "mean_absolute_difference_as_percent_of_the_mean_size": 11.4, "mean_absolute_difference_in_changes_between_members_as_percent_of_their_mean_size": null}, "r²SCAN+rVV10 against HSE06": {"on_each_member's_sign": {"agree": 2, "disagree": 0}, "on_each_pair's_order": {"agree": 0, "disagree": 0, "too_close_to_tell": 1}, "mean_difference": -0.045, "mean_absolute_difference_as_percent_of_the_mean_size": 12.9, "mean_absolute_difference_in_changes_between_members_as_percent_of_their_mean_size": null}, "RPBE against HSE06": {"on_each_member's_sign": {"agree": 2, "disagree": 0}, "on_each_pair's_order": {"agree": 0, "disagree": 0, "too_close_to_tell": 1}, "mean_difference": -0.09, "mean_absolute_difference_as_percent_of_the_mean_size": 25.7, "mean_absolute_difference_in_changes_between_members_as_percent_of_their_mean_size": null}}}, {"quantity": "the reaction energy, in eV", "methods_and_checks": ["Plane-wave PAW DFT, with waves that fade out about a cutoff of 510 eV and end at 561, the one k-point (¼, ¼, ¼) and 0.01 eV of Gaussian smearing. A learned potential proposed each route, and r²SCAN and HSE06 each relaxed its ends and its elastic band, unless a member's note says otherwise. The other hybrids are single points on HSE06's path, and the other functionals on r²SCAN's. Each member has its own lowest route, so the partner atoms can differ, as well as what the series changes. A route has a start and an end. Each is this route's own local minimum, with the reactants or the products side by side, and their lowest form can lie well under it. A site alone was relaxed once from the clean stack's structure, with no search for lower forms. Against 10 measured activation energies of H₂'s reaction with dangling bonds and of the H's loss, with zero-point terms, HSE06 was 0.35 eV off on average (16% of their size). That missed our marks, but beat predicting no change between like cases. The others' mean misses were: HISS 0.36 eV (17%), r²SCAN 0.39 eV (18%). At the Si and Ge of a channel, its barriers counted from H₂ in the gas were on average 0.33 eV too low (21%), and its energies to free an H atom 0.48 eV too high (18%). Some of the measured barriers count from H₂ dissolved in the oxide, which could move that first error by 0.1 eV (6%) either way. Those are all in Si, SiGe, SiC or SiO₂, and no other material's, passivant's or step's energy was checked."], "members": [{"member": "0%: a dangling bond on Si, backed by three Si (a centre of the Pb family), with Si", "note": "In HSE06 and r²SCAN the H that is given off ends bonded to Si7, and not as a free atom.", "HSE06": 0.66, "HISS": 0.75, "LC-ωPBE": 0.76, "r²SCAN": 0.67, "r²SCAN+rVV10": 0.7, "RPBE": 0.64}, {"member": "25%: a dangling bond on Si, backed by two Si and one Ge, with Si₀.₇₅Ge₀.₂₅", "note": "In HSE06 and r²SCAN the H that is given off ends bonded to Si7, and not as a free atom.", "HSE06": 0.64, "HISS": 0.71, "LC-ωPBE": 0.71, "r²SCAN": 0.64, "r²SCAN+rVV10": 0.66, "RPBE": 0.61}], "agreement": {"margin": 0.05, "all methods": {"on_each_member's_sign": {"agree": 2, "disagree": 0}, "on_each_pair's_order": {"agree": 0, "disagree": 0, "too_close_to_tell": 1}}, "HISS against HSE06": {"on_each_member's_sign": {"agree": 2, "disagree": 0}, "on_each_pair's_order": {"agree": 0, "disagree": 0, "too_close_to_tell": 1}, "mean_difference": 0.08, "mean_absolute_difference_as_percent_of_the_mean_size": 12.3, "mean_absolute_difference_in_changes_between_members_as_percent_of_their_mean_size": null}, "LC-ωPBE against HSE06": {"on_each_member's_sign": {"agree": 2, "disagree": 0}, "on_each_pair's_order": {"agree": 0, "disagree": 0, "too_close_to_tell": 1}, "mean_difference": 0.085, "mean_absolute_difference_as_percent_of_the_mean_size": 13.1, "mean_absolute_difference_in_changes_between_members_as_percent_of_their_mean_size": null}, "r²SCAN against HSE06": {"on_each_member's_sign": {"agree": 2, "disagree": 0}, "on_each_pair's_order": {"agree": 0, "disagree": 0, "too_close_to_tell": 1}, "mean_difference": 0.005, "mean_absolute_difference_as_percent_of_the_mean_size": 0.8, "mean_absolute_difference_in_changes_between_members_as_percent_of_their_mean_size": null}, "r²SCAN+rVV10 against HSE06": {"on_each_member's_sign": {"agree": 2, "disagree": 0}, "on_each_pair's_order": {"agree": 0, "disagree": 0, "too_close_to_tell": 1}, "mean_difference": 0.03, "mean_absolute_difference_as_percent_of_the_mean_size": 4.6, "mean_absolute_difference_in_changes_between_members_as_percent_of_their_mean_size": null}, "RPBE against HSE06": {"on_each_member's_sign": {"agree": 2, "disagree": 0}, "on_each_pair's_order": {"agree": 0, "disagree": 0, "too_close_to_tell": 1}, "mean_difference": -0.025, "mean_absolute_difference_as_percent_of_the_mean_size": 3.8, "mean_absolute_difference_in_changes_between_members_as_percent_of_their_mean_size": null}}}, {"quantity": "the top's height over the separated reactants, with the site neutral, any molecule in the gas and any carrier at the band edge of the material that each member names, in eV", "methods_and_checks": ["Plane-wave PAW DFT, with waves that fade out about a cutoff of 510 eV and end at 561, the one k-point (¼, ¼, ¼) and 0.01 eV of Gaussian smearing. A learned potential proposed each route, and r²SCAN and HSE06 each relaxed its ends and its elastic band, unless a member's note says otherwise. The other hybrids are single points on HSE06's path, and the other functionals on r²SCAN's. Each member has its own lowest route, so the partner atoms can differ, as well as what the series changes. A route has a start and an end. Each is this route's own local minimum, with the reactants or the products side by side, and their lowest form can lie well under it. A site alone was relaxed once from the clean stack's structure, with no search for lower forms. Against 10 measured activation energies of H₂'s reaction with dangling bonds and of the H's loss, with zero-point terms, HSE06 was 0.35 eV off on average (16% of their size). That missed our marks, but beat predicting no change between like cases. The others' mean misses were: HISS 0.36 eV (17%), r²SCAN 0.39 eV (18%). At the Si and Ge of a channel, its barriers counted from H₂ in the gas were on average 0.33 eV too low (21%), and its energies to free an H atom 0.48 eV too high (18%). Some of the measured barriers count from H₂ dissolved in the oxide, which could move that first error by 0.1 eV (6%) either way. Those are all in Si, SiGe, SiC or SiO₂, and no other material's, passivant's or step's energy was checked."], "members": [{"member": "0%: a dangling bond on Si, backed by three Si (a centre of the Pb family), with Si", "note": "In HSE06 and r²SCAN the H that is given off ends bonded to Si7, and not as a free atom.", "HSE06": 1.24, "HISS": 1.38, "LC-ωPBE": 1.51, "r²SCAN": 1.14, "r²SCAN+rVV10": 1.05, "RPBE": 1.36}, {"member": "25%: a dangling bond on Si, backed by two Si and one Ge, with Si₀.₇₅Ge₀.₂₅", "note": "In HSE06 and r²SCAN the H that is given off ends bonded to Si7, and not as a free atom.", "HSE06": 1.22, "HISS": 1.37, "LC-ωPBE": 1.49, "r²SCAN": 1.11, "r²SCAN+rVV10": 1.02, "RPBE": 1.34}], "agreement": {"margin": 0.05, "all methods": {"on_each_member's_sign": {"agree": 2, "disagree": 0}, "on_each_pair's_order": {"agree": 0, "disagree": 0, "too_close_to_tell": 1}}, "HISS against HSE06": {"on_each_member's_sign": {"agree": 2, "disagree": 0}, "on_each_pair's_order": {"agree": 0, "disagree": 0, "too_close_to_tell": 1}, "mean_difference": 0.145, "mean_absolute_difference_as_percent_of_the_mean_size": 11.8, "mean_absolute_difference_in_changes_between_members_as_percent_of_their_mean_size": null}, "LC-ωPBE against HSE06": {"on_each_member's_sign": {"agree": 2, "disagree": 0}, "on_each_pair's_order": {"agree": 0, "disagree": 0, "too_close_to_tell": 1}, "mean_difference": 0.27, "mean_absolute_difference_as_percent_of_the_mean_size": 22.0, "mean_absolute_difference_in_changes_between_members_as_percent_of_their_mean_size": null}, "r²SCAN against HSE06": {"on_each_member's_sign": {"agree": 2, "disagree": 0}, "on_each_pair's_order": {"agree": 0, "disagree": 0, "too_close_to_tell": 1}, "mean_difference": -0.105, "mean_absolute_difference_as_percent_of_the_mean_size": 8.5, "mean_absolute_difference_in_changes_between_members_as_percent_of_their_mean_size": null}, "r²SCAN+rVV10 against HSE06": {"on_each_member's_sign": {"agree": 2, "disagree": 0}, "on_each_pair's_order": {"agree": 0, "disagree": 0, "too_close_to_tell": 1}, "mean_difference": -0.195, "mean_absolute_difference_as_percent_of_the_mean_size": 15.9, "mean_absolute_difference_in_changes_between_members_as_percent_of_their_mean_size": null}, "RPBE against HSE06": {"on_each_member's_sign": {"agree": 2, "disagree": 0}, "on_each_pair's_order": {"agree": 0, "disagree": 0, "too_close_to_tell": 1}, "mean_difference": 0.12, "mean_absolute_difference_as_percent_of_the_mean_size": 9.8, "mean_absolute_difference_in_changes_between_members_as_percent_of_their_mean_size": null}}}, {"quantity": "the reaction energy between the separated reactants and products, in eV", "methods_and_checks": ["Plane-wave PAW DFT, with waves that fade out about a cutoff of 510 eV and end at 561, the one k-point (¼, ¼, ¼) and 0.01 eV of Gaussian smearing. A learned potential proposed each route, and r²SCAN and HSE06 each relaxed its ends and its elastic band, unless a member's note says otherwise. The other hybrids are single points on HSE06's path, and the other functionals on r²SCAN's. Each member has its own lowest route, so the partner atoms can differ, as well as what the series changes. A route has a start and an end. Each is this route's own local minimum, with the reactants or the products side by side, and their lowest form can lie well under it. A site alone was relaxed once from the clean stack's structure, with no search for lower forms. Against 10 measured activation energies of H₂'s reaction with dangling bonds and of the H's loss, with zero-point terms, HSE06 was 0.35 eV off on average (16% of their size). That missed our marks, but beat predicting no change between like cases. The others' mean misses were: HISS 0.36 eV (17%), r²SCAN 0.39 eV (18%). At the Si and Ge of a channel, its barriers counted from H₂ in the gas were on average 0.33 eV too low (21%), and its energies to free an H atom 0.48 eV too high (18%). Some of the measured barriers count from H₂ dissolved in the oxide, which could move that first error by 0.1 eV (6%) either way. Those are all in Si, SiGe, SiC or SiO₂, and no other material's, passivant's or step's energy was checked."], "members": [{"member": "0%: a dangling bond on Si, backed by three Si (a centre of the Pb family), with Si", "note": "In HSE06 and r²SCAN the H that is given off ends bonded to Si7, and not as a free atom.", "HSE06": 1.23, "HISS": 1.15, "LC-ωPBE": 1.08, "r²SCAN": 1.34, "r²SCAN+rVV10": 1.31, "RPBE": 1.48}, {"member": "25%: a dangling bond on Si, backed by two Si and one Ge, with Si₀.₇₅Ge₀.₂₅", "note": "In HSE06 and r²SCAN the H that is given off ends bonded to Si7, and not as a free atom.", "HSE06": 1.22, "HISS": 1.14, "LC-ωPBE": 1.06, "r²SCAN": 1.33, "r²SCAN+rVV10": 1.3, "RPBE": 1.47}], "agreement": {"margin": 0.05, "all methods": {"on_each_member's_sign": {"agree": 2, "disagree": 0}, "on_each_pair's_order": {"agree": 0, "disagree": 0, "too_close_to_tell": 1}}, "HISS against HSE06": {"on_each_member's_sign": {"agree": 2, "disagree": 0}, "on_each_pair's_order": {"agree": 0, "disagree": 0, "too_close_to_tell": 1}, "mean_difference": -0.08, "mean_absolute_difference_as_percent_of_the_mean_size": 6.5, "mean_absolute_difference_in_changes_between_members_as_percent_of_their_mean_size": null}, "LC-ωPBE against HSE06": {"on_each_member's_sign": {"agree": 2, "disagree": 0}, "on_each_pair's_order": {"agree": 0, "disagree": 0, "too_close_to_tell": 1}, "mean_difference": -0.155, "mean_absolute_difference_as_percent_of_the_mean_size": 12.7, "mean_absolute_difference_in_changes_between_members_as_percent_of_their_mean_size": null}, "r²SCAN against HSE06": {"on_each_member's_sign": {"agree": 2, "disagree": 0}, "on_each_pair's_order": {"agree": 0, "disagree": 0, "too_close_to_tell": 1}, "mean_difference": 0.11, "mean_absolute_difference_as_percent_of_the_mean_size": 9.0, "mean_absolute_difference_in_changes_between_members_as_percent_of_their_mean_size": null}, "r²SCAN+rVV10 against HSE06": {"on_each_member's_sign": {"agree": 2, "disagree": 0}, "on_each_pair's_order": {"agree": 0, "disagree": 0, "too_close_to_tell": 1}, "mean_difference": 0.08, "mean_absolute_difference_as_percent_of_the_mean_size": 6.5, "mean_absolute_difference_in_changes_between_members_as_percent_of_their_mean_size": null}, "RPBE against HSE06": {"on_each_member's_sign": {"agree": 2, "disagree": 0}, "on_each_pair's_order": {"agree": 0, "disagree": 0, "too_close_to_tell": 1}, "mean_difference": 0.25, "mean_absolute_difference_as_percent_of_the_mean_size": 20.4, "mean_absolute_difference_in_changes_between_members_as_percent_of_their_mean_size": null}}}]}